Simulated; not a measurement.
{"formula": "Ti3NbZn4", "space_group": "Pmmm", "property": "plasma frequency and Fermi velocity", "method": {"name": "r²SCAN", "program": "The DFT code and BoltzTraP2 26.3.1", "known_error": "In our tests on 28 metals, its plasma frequencies missed the measured ones by 13% in the median and were mostly too high, most of all in the magnets Fe and FeSn, at 1.7 and 2.6 times the measured."}, "notes": ["BoltzTraP2 interpolated the bands from 928 irreducible k-points. The sums over the Fermi surface are at 300 K, without spin–orbit coupling. The plasma frequency is Drude's, unscreened. All electrons are taken to have one mean free path λ, which isn't calculated. Correlations that make electrons heavier are left out.", "These are the figures of the magnetic order that is given, and can change much with that order."], "caution": "The crystal's structure or ground state is in some doubt; see the notes after the results.", "structure": {"cell": {"a": 2.998, "b": 4.54, "c": 9.066}, "sites": [["Ti", "1a", 0, 0, 0], ["Ti", "2r", 0, 0.5, 0.252], ["Nb", "1c", 0, 0, 0.5], ["Zn", "1f", 0.5, 0.5, 0], ["Zn", "1h", 0.5, 0.5, 0.5], ["Zn", "2s", 0.5, 0, 0.2436]], "relaxed_in": "r²SCAN", "starting_structure": "a calculated one from the Alexandria database"}, "values": {"plasma_frequency_eV": 2.27, "rms_fermi_velocity_1e5_m_per_s": 2.55, "resistivity_times_mean_free_path_1e-16_ohm_m2": 25.5, "lowest_plasma_frequency_eV": 1.66, "highest_plasma_frequency_eV": 3.15, "resistivity_times_mean_free_path_along_best_axis_1e-16_ohm_m2": 14.1, "resistivity_times_mean_free_path_along_worst_axis_1e-16_ohm_m2": 44.9}, "ground_state": {"method": "r²SCAN", "program": "dft", "energy_above_hull_meV_per_atom": 82, "magnetic_order": "antiferromagnetic"}, "notes_on_the_results": {"notes": ["The plasma frequency is 3.15 eV along a, 1.67 along b and 1.66 along c, with a root mean square of 2.27. On their own k-mesh, these sums have 0.47 states per eV and atom at the Fermi level.", "The resistivity times λ is 14.1 × 10⁻¹⁶ Ω m² along a, 40.9 along b and 44.9 along c, with a harmonic mean of 25.5.", "The remaining notes are on the crystal's structure and ground state.", "Started from a learned potential's guess instead, DFT relaxes the crystal into another form, with space group Pmmm and 15.43 Å³ per atom, which is 64 meV per atom lower, and which the energy above the hull doesn't count.", "DFT often gives a metal weak moments that the real one lacks, so this one's may not be real."]}, "run_times": {"this_property": ["r²SCAN single point with band energies, 8 runs (16 atoms, 352 k-points, spin-polarised): from 19 s (bands at 60 k-points) to 2.4 min (bands at 320 k-points) on 16 vCPUs, summing to 10 min.", "BoltzTraP2, band interpolation and Boltzmann transport, 4 runs (16 atoms): from 4 s (20 bands, 60 irreducible k-points) to 9 s (22 bands, 928 irreducible k-points) on 4 vCPUs (Intel Xeon), summing to 23 s.", "Together these used 2.8 vCPU-hours."]}}